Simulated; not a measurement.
{"formula": "AgCl", "space_group": "Fm-3m", "property": "sound speeds, the Debye temperature, and rough estimates of the thermal conductivity", "method": {"name": "Christoffel's equation for sound, starting from the crystal as relaxed in RPBE", "program": "dft", "run_in": "RPBE", "by_quantity": ["Debye temperature, longitudinal speed of sound, transverse speed of sound: RPBE, from the elastic constants"], "in_general": "The elastic constants, from strained cells in the ground state's own method, give the speeds and the Debye temperature. Cahill's model gives the conductivity of a glass, and Slack's formula a rough one for the crystal, with no scattering calculated and the anharmonicity guessed from Poisson's ratio. In our test on 51 measured crystals, with r²SCAN's elastic constants, Slack's was typically off by a factor of 2.6, either way. The ground state's own program gives the stresses. Our own scripts fit the elastic constants to them, and apply the published formulas."}, "caution": "Some of these results are doubtful; see the notes after them.", "structure": {"cell": {"a": 5.768}, "sites": [["Ag", "4a", 0, 0, 0], ["Cl", "4b", 0.5, 0.5, 0.5]], "relaxed_in": "RPBE", "starting_structure": "a measured one from the Crystallography Open Database"}, "values": {"longitudinal_sound_speed_of_a_polycrystal_in_km/s": 2.65, "shear_sound_speed_of_a_polycrystal_in_km/s": 0.89, "Debye_mean_of_the_sound_speeds_in_km/s": 0.99, "highest_sound_speed_in_any_direction_in_km/s": 2.81, "lowest_sound_speed_in_any_direction_in_km/s": 0.56, "acoustic_impedance_of_a_polycrystal_in_MRayl": 13.2, "Debye_temperature_from_the_elastic_constants_in_K": 102, "least_lattice_thermal_conductivity_at_300_K_by_Cahill's_model_in_W/(m_K)": 0.29, "lattice_thermal_conductivity_at_300_K_by_Slack's_formula_in_W/(m_K)": 0.1}, "notes_on_the_results": {"notes": ["Sound, from the elastic constants by the DFT code's RPBE: in a polycrystal 2.65 km/s lengthwise and 0.89 in shear, from a bulk modulus of 29.6 GPa, a shear modulus of 3.9 GPa and a density of 4.96 g/cm³. Its acoustic impedance is 13.2 MRayl.", "The three waves' speeds in km/s are 2.53, 1.20 and 1.20 along a. Over all directions they range from 0.56 to 2.81.", "Debye temperature: 102 K, from a mean speed of 0.99 km/s, which is over the single crystal's directions and weights the slowest waves most.", "Cahill's model gives 0.29 W/(m K) at 300 K for the conductivity that its lattice would have as a glass, which is roughly the least that it could have.", "Slack's formula gives 0.14 W/(m K) at 300 K, for 2 atoms in the primitive cell and a Grüneisen parameter of 3.12, which is only guessed from Poisson's ratio, 0.44. No scattering of phonons was calculated. That is under the value for a glass, so one of the two estimates has failed here."]}, "run_times": {"this_calculation": ["RPBE relaxation in a fixed cell for the elastic constants, 2 runs (2 atoms, 7×7×7 k-mesh, 1 step): 3 s each on 4 vCPUs (Intel Xeon)."]}}